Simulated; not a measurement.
{"formula": "Rb2CaNpTe4", "space_group": "P2/m", "property": "Bader charges", "method": {"name": "r²SCAN+rVV10, with Bader's analysis of the density", "program": "our DFT code", "known_error": "In our tests on over 100 crystals, our DFT code's and VASP's mean charges of an element differed by 0.01 e in the median, and by about 0.3 e at most, in perchlorates, where our DFT code's match a calculation with all the electrons."}, "notes": ["Sites are numbered by element in the order of the structure's list, and are given only where an element's atoms differ by 0.05 e or more.", "A Bader charge is not an oxidation state: in a salt it's usually smaller, and in an alloy it also counts how the atoms share the space.", "Our own script averages the atoms' charges, and gives any maximum of the density on a bond between two like atoms of a non-metal or metalloid to those atoms.", "The values leave out spin–orbit coupling.", "The remaining notes are on the crystal's structure and ground state.", "A partly filled 5f shell has several states in r²SCAN, and a calculation can end in one that is up to 0.1 eV per atom above the lowest, with another gap and another ranking of the magnetic orders.", "The ground state's moments on neptunium are the spins alone, without the orbital moments that spin–orbit coupling brings. The real moments on neptunium, and their order, may be quite different, or they may vanish.", "The ground state's two gaps alone don't show whether spin–orbit coupling has inverted the bands.", "r²SCAN+rVV10 can choose the wrong magnetic order, or give one to a crystal that really has none."], "caution": "The crystal's structure or ground state is in some doubt; see the notes after the results.", "values": {"mean_charges_e": {"Rb": 0.78, "Ca": 1.47, "Np": 1.75, "Te": -1.19}, "charges_of_unlike_sites_e": {"Te1": -1.23, "Te2": -1.16}, "mean_basin_volumes_Å3": {"Rb": 30.1, "Ca": 14.9, "Np": 22.8, "Te": 51.4}}, "structure": {"cell": {"a": 7.965, "b": 4.566, "c": 8.723, "beta": 107.03}, "sites": [["Rb", "1a", 0, 0, 0], ["Rb", "1e", 0.5, 0.5, 0], ["Ca", "1f", 0, 0.5, 0.5], ["Np", "1g", 0.5, 0, 0.5], ["Te", "2m", 0.2465, 0, 0.7013], ["Te", "2n", 0.2738, 0.5, 0.2994]], "relaxed_in": "r²SCAN+rVV10", "starting_structure": "a calculated one from the Alexandria database"}, "ground_state": {"method": "r²SCAN+rVV10", "program": "our DFT code", "energy_above_hull_meV_per_atom": 40, "magnetic_order": "antiferromagnetic"}, "notes_on_the_results": {"notes": ["The remaining notes are on the crystal's structure and ground state.", "In r²SCAN+rVV10, a gap as narrow as this crystal's is often half the real one, or less."]}, "run_times": {"this_property": ["Our DFT code, r²SCAN+rVV10 single point with Bader charges (16 atoms, 64 k-points, spin-polarised): 46 s on 16 vCPUs (AMD EPYC)."]}}